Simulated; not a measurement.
{"formula": "NbVSnC", "space_group": "P-3m1", "property": "magnetic ground state among collinear orders", "method": {"name": "r²SCAN", "program": "dft", "known_error": "On metals of V to Ni other than oxides and halides in our tests, it told rightly whether a magnet has a net moment or is an antiferromagnet in 82 of 96, made strong magnets' net moments 14% too large on average, and gave moments to 13 of 22 that have no magnetic order. Its competing phases and elements may have used any of our builds. Put on one zero, their energies agreed within 0.13 meV per atom in nine of ten, but about one magnetic run in fifty ended in another state."}, "notes": ["The moments are spins alone, and a site's is that within a sphere whose radius is about 0.4 of its atom's shortest bond.", "The values with spin–orbit coupling rest on a further run, with no atom moved and the spins started along c. All the others leave it out.", "r²SCAN puts grey tin, the reference for Sn, about 0.1 eV per atom too far below white tin, the metal (against the real difference in Mehl et al., arXiv:2010.07168). So a metal's formation energy can be about 0.1 eV too high for each Sn atom, as our fit to measured intermetallics also finds, with a wide scatter. That changes its energy above the hull only where elemental Sn is a competing phase.", "Plain r²SCAN's moments in the antiferromagnetic metals that we tested were about right where the measured ones are large, but 1 to 2 μB too high where those are about 2 μB or less. Plain r²SCAN also gives moments, small or large, to many metals that have no magnetic order."], "caution": "Some of these results are doubtful; see the notes after them.", "values": {"magnetic_order": "antiferromagnetic", "kind_of_order_is_decided_in_this_method": false, "net_moment_μB_per_formula_unit": 0.0, "site_moments_μB": {"V": [0.36, -0.36]}, "with_spin_orbit": {"sizes_of_spin_moments_μB": {"V": 0.36}}, "without_it_on_the_same_k_points": {"sizes_of_spin_moments_μB": {"V": 0.36}}, "list_of_orders": [{"order": "the ground state's order (spins opposed in all of the V–V pairs at 2.62 Å and none at 11.62 Å)", "energy_meV_per_magnetic_atom": -1.0}, {"order": "no moments", "energy_meV_per_magnetic_atom": 0}]}, "structure": {"cell": {"a": 3.193, "c": 13.36}, "sites": [["Nb", "2d", "1/3", "2/3", 0.0877], ["V", "2d", "1/3", "2/3", 0.43], ["Sn", "2d", "1/3", "2/3", 0.7361], ["C", "1a", 0, 0, 0], ["C", "1b", 0, 0, 0.5]], "relaxed_in": "r²SCAN", "starting_structure": "a calculated one, made by putting other elements into a structure from the Materials Project or the Crystallography Open Database and relaxing it with the learned potential PET-OMat"}, "ground_state": {"method": "r²SCAN", "program": "dft", "energy_above_hull_meV_per_atom": 34}, "notes_on_the_results": {"notes": ["By their coarse meshes of k-points, the list's energies can be several meV off.", "The magnetic order is undecided, since the lowest states are too close to rank with confidence. The values are for one of them. Spins are opposed in all of the V–V pairs at 2.63 Å and in none at 3.19 Å. The spins form (001) layers 1.9 to 11.5 Å apart, two up and two down. Only some starts reach its moments, and DFT often gives such a metal moments that the real one lacks, so this one's may not be real.", "This is the lowest state found from 11 collinear starts. The list's distances and energies, per V, are from rougher runs with fewer k-points, on the structure relaxed from parallel spins. With the two compared states relaxed and with the full k-points, this state lies 0.9 meV per V below the state without moments."]}}